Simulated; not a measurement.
{"formula": "C12H17NO4", "space_group": "C2/c", "property": "effective masses", "method": {"name": "r²SCAN+rVV10 without spin–orbit coupling or phonons, as the bare bands' conductivity masses, averaged over each edge's carriers at 300 K", "program": "The DFT code and BoltzTraP2 26.3.1"}, "notes": ["A carrier's mass is the harmonic mean over directions.", "The distance to the next band is the least at one k-point, among the states within 0.1 eV of the edge.", "A density-of-states mass gives the effective density of states at 300 K, and can lie under the conductivity mass where a band isn't parabolic.", "Values are capped at 50 mₑ. A heavier mass is only rough, and the interpolation's noise can make it far too light.", "Coordinates of k are in the reciprocal axes of the conventional cell.", "The remaining notes are on the crystal's structure and ground state.", "The gap in r²SCAN+rVV10 is typically 20 to 30% too narrow, by our tests."], "caution": "Some of these results are doubtful; see the notes after them.", "structure": {"cell": {"a": 15.38, "b": 9.029, "c": 11.36, "beta": 131.97}, "sites": [["C", "8f", 0.0181, 0.1158, 0.9373], ["C", "8f", 0.0539, 0.4458, 0.2062], ["C", "8f", 0.092, 0.2539, 0.3867], ["C", "8f", 0.0929, 0.0528, 0.6523], ["C", "8f", 0.1104, 0.0632, 0.0885], ["C", "8f", 0.1939, 0.1071, 0.8166], ["H", "4c", 0.25, 0.25, 0], ["H", "8f", 0.0149, 0.4855, 0.8933], ["H", "8f", 0.0322, 0.2047, 0.8877], ["H", "8f", 0.0501, 0.1799, 0.4111], ["H", "8f", 0.0923, 0.3752, 0.1735], ["H", "8f", 0.1203, 0.4858, 0.8081], ["H", "8f", 0.133, 0.1901, 0.3536], ["H", "8f", 0.1548, 0.3253, 0.4878], ["H", "8f", 0.1971, 0.1108, 0.1583], ["O", "8f", 0.1733, 0.2237, 0.8602], ["O", "8f", 0.2118, 0.46, 0.1003], ["N", "4e", 0, 0.3498, 0.25]], "relaxed_in": "r²SCAN+rVV10", "starting_structure": "a measured one from the Crystallography Open Database"}, "values": {"electron_mass_mₑ": 9.3, "electron_masses_by_direction_mₑ": {"normal to the ab plane": 4.0, "along b": 14, "along a": "over 50"}, "electron_density_of_states_mass_mₑ": 14, "effective_density_of_conduction_states_at_300_K_per_cm3": 1.3e+21, "conduction_bottom_at": "Γ", "distance_to_the_next_conduction_band_eV": 0.0, "hole_mass_mₑ": 27, "hole_masses_by_direction_mₑ": {"at 3° from the normal to the ab plane": 12, "along b": 40, "at 3° from a": "over 50"}, "hole_density_of_states_mass_mₑ": 21, "effective_density_of_valence_states_at_300_K_per_cm3": 2.3e+21, "valence_top_at": "zone-boundary point k = (1, 0, −0.5)", "distance_to_the_next_valence_band_eV": 0.0}, "ground_state": {"method": "r²SCAN+rVV10", "program": "dft", "energy_above_hull_meV_per_atom": 145, "magnetic_order": "none"}, "notes_on_the_results": {"notes": ["Electrons, whose edge lies at Γ: 4.04 mₑ normal to the ab plane, 14.1 along b and 350 along a, with a harmonic mean of 9.34. Their density-of-states mass, with all bands and valleys, is 14.0 mₑ. At the edge's own wavevector, the next band lies 0.04 eV higher. Among the states within 0.1 eV of the edge, that vertical distance falls to zero.", "The valence band comes within 0.02 eV of its top at Γ too.", "Holes, whose edge lies at the zone-boundary point k = (1, 0, −0.5): 12.5 mₑ at 3° from the normal to the ab plane, 40.5 along b and 170 at 3° from a, with a harmonic mean of 27.2. Their band comes within 0.02 eV of that edge at Γ, where the gap counts as direct. Their density-of-states mass, with all bands and valleys, is 20.6 mₑ. Two bands meet at the edge, to within 5 meV.", "HSE06 puts the valence top at zone-boundary point k = (1, 0, 0), so the holes' masses may differ from these.", "The remaining notes are on the crystal's structure and ground state.", "Its volume ends 6% smaller than in the measured structure from which it began. The calculation leaves out thermal and zero-point expansion."], "on_the_method": {"known_error": "We have no test on bands as narrow as its electrons' and holes', whose masses depend strongly on the functional, and whose real carriers often hop as small polarons."}}, "run_times": {"this_property": ["r²SCAN+rVV10 single point with band energies, 6 runs (68 atoms, 18 k-points): from 7 s (bands at 1 k-point) to 52 s (bands at 320 k-points) on 16 vCPUs, summing to 3.0 min.", "BoltzTraP2, band interpolation and Boltzmann transport (68 atoms, 8 bands, 296 irreducible k-points): 5 s on 4 vCPUs (AMD EPYC).", "Together these used 48 vCPU-minutes."]}}